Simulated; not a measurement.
{"case": "N in place of Ge or Si at the interface of Si₀.₇₅Ge₀.₂₅ on Si(110)", "method": "The results below are calculated by density functional theory, and not measured. Each follows the name of its functional. The learned potential PET-MAD relaxed 238 starting structures. From its lowest, undistorted sites and displacements of the best, r²SCAN in our DFT code (PAW, 500 eV, Gaussian smearing of 0.1 eV) relaxed 46 to 0.02 eV/Å on a shifted 3×3 k-mesh, and gave the listed sites' values on 7×7. The cell keeps the clean superlattice's size. HSE06, also in our DFT code, ran on the whole cell at r²SCAN's structures. Its value is its difference from r²SCAN on 2×2, added to r²SCAN's. Taking that on 2×2 with another shift instead moves the energies and shifts that are given by up to 0.01 eV. Band edges are the bulk crystal's in the same functional, placed in the cell by the potential at its atoms. A site has spin only where a moment is given, but HSE06 also allows it on the others that have no wide gap. Nothing has spin–orbit coupling.", "check_against_measurements": "Eight partition energies, of B, P and As between Si or Ge and SiGe and of Be and Zn at junctions on GaAs and InP, were compared with values worked out from measured concentrations, after scaling to the measured alloy where that differed. r²SCAN had the preferred side right in all eight and missed them by 0.05 eV (root mean square), and HSE06 by 0.07 eV, against 0.12 eV for guessing no preference. Arsenic was tested only against Ge, and the values on Si are means over two ordered alloys, of which that with 25% Ge gave P no preference. No measurement tested the segregation energies to the interface itself, the shifts, the offsets, any interstitial, any other dopant or host, or any other sort of junction.", "numerical_checks": "In 13 cases at such junctions, r²SCAN single points in VASP came within 0.02 eV of our DFT code's for one segregation energy each and any shift, and a finer k-mesh moved those by up to 0.02 eV. A longer search found no lower site for that energy. In eight more, with Li, Na, Cu, Br, Tl, Pb, Sc and Cd, r²SCAN in VASP came within 0.03 eV.", "limits": "This is one ordered interface at 0 K, with one dopant atom in each cell. It has no steps, dislocations, vacancies, clusters or second phases, which can dominate a real sample, and nothing tests whether so much of the dopant would dissolve.", "interface": "Calculated figures here are r²SCAN's, unless another method is named. The cell is a coherent (110) superlattice of 27 Å of Si and 27 Å of Si₀.₇₅Ge₀.₂₅, in the diamond structure, at r²SCAN's lattice constant of Si (a = 5.444 Å). The Si₀.₇₅Ge₀.₂₅ is compressed by 0.9% in the plane. The Si₀.₇₅Ge₀.₂₅ is an ordered stand-in for the random alloy, in which every atom has one Ge and three Si neighbours. The atoms and the period were relaxed in r²SCAN from the ideal lattice's sites. No intermixed or stepped interface was tried, and there are no dislocations.", "definitions": "The segregation energy is that of the cell with N on the lowest site found at the interface, less that with it on the lowest found in one side's interior, both in place of Ge or Si. It is negative where the dopant prefers the interface, which reaches from about 5.0 Å under the boundary to 3.9 Å over it. The boundary is the height at which Si, below, meets Si₀.₇₅Ge₀.₂₅. The energies in sites count from that lowest site at the interface. Every cell is neutral and has one dopant, so in an interior too the dopants form a sheet. Its carriers can pass to the other side, 1 to 2 nm away, so that reference isn't a bulk crystal's at a set Fermi level. The shift is the rise that the dopant gives to the bands of Si₀.₇₅Ge₀.₂₅ against those of Si, from the electrostatic potential at each side's deep atoms, followed along its slope to the boundary. Only one of the cell's two interfaces is doped. An offset is the edge of Si₀.₇₅Ge₀.₂₅ less that of Si. N was also tried as an interstitial, with DFT only where the potential put that near the lowest. Sites that replace different atoms are compared at the chemical potentials that the crystals Si and Si₃Ge set.", "warnings": ["There is no value at a lower density, so how far the results are from a lone dopant's is untested.", "The alloy is one ordered arrangement. In r²SCAN two such alloys on Si departed from a steady trend with Ge by about 0.1 eV in the conduction offset and 0.06 eV in donors' energies, so smaller values needn't have a random alloy's sign.", "Some of these results are doubtful; see the notes after them."], "dopant_density_in_1e14_per_cm2": 1.19, "segregation_energy_eV": {"from the interior of Si": {"r2SCAN": -0.17, "HSE06": -0.18}, "from the interior of Si₀.₇₅Ge₀.₂₅": {"r2SCAN": 0.04, "HSE06": 0.04}}, "band_offset_shift_eV": {"r2SCAN": -0.01, "HSE06": 0.0}, "lowest_site_at_the_interface": {"relaxed_in": "r2SCAN", "place": "the first atomic layer of Si₀.₇₅Ge₀.₂₅", "sort": "in place of Ge", "height_over_the_boundary_A": 0.5, "neighbours": "3 Si at 1.84 to 1.85 Å", "replaces_atom": 119, "moved_off_that_site_A": 0.5, "moment_muB": {"r2SCAN": 1.0}}, "partition_energy_eV": {"inside Si₀.₇₅Ge₀.₂₅ less inside Si": {"r2SCAN": -0.21, "HSE06": -0.22}}, "band_offsets_eV": {"r2SCAN": {"clean": {"valence": 0.18, "conduction": -0.09}, "doped": {"valence": 0.17, "conduction": -0.1}}, "HSE06": {"clean": {"valence": 0.2, "conduction": -0.09}, "doped": {"valence": 0.2, "conduction": -0.09}}}, "over_all_sorts_of_site_in_r2SCAN": {"lowest_sort": {"at the interface": "as an interstitial", "inside Si": "as an interstitial", "inside Si₀.₇₅Ge₀.₂₅": "as an interstitial"}, "segregation_energy_eV": {"from the interior of Si": -0.14, "from the interior of Si₀.₇₅Ge₀.₂₅": -0.02}, "band_offset_shift_eV": 0.05}, "sites": [{"relaxed_in": "r2SCAN", "place": "the interior of Si", "sort": "in place of Si", "height_over_the_boundary_A": -14.4, "neighbours": "3 Si at 1.84 to 1.85 Å", "replaces_atom": 49, "moved_off_that_site_A": 0.6, "moment_muB": {"r2SCAN": 1.0}, "counts_as_the_interface": false, "energy_eV": {"r2SCAN": 0.17, "HSE06": 0.18}}, {"relaxed_in": "r2SCAN", "place": "the interior of Si", "sort": "in place of Si", "height_over_the_boundary_A": -14.4, "neighbours": "4 Si at 2.00 to 2.05 Å", "replaces_atom": 49, "counts_as_the_interface": false, "energy_eV": {"r2SCAN": 0.38}}, {"relaxed_in": "r2SCAN", "place": "the interior of Si", "sort": "as an interstitial", "height_over_the_boundary_A": -14.4, "neighbours": "3 Si at 1.73 to 1.78 Å", "largest_move_of_another_atom_A": 0.7, "moment_muB": {"r2SCAN": 1.0}, "counts_as_the_interface": false, "energy_eV": {"r2SCAN": -0.02}}, {"relaxed_in": "r2SCAN", "place": "the interior of Si", "sort": "as an interstitial", "height_over_the_boundary_A": -13.2, "neighbours": "3 Si at 1.73 to 1.77 Å", "largest_move_of_another_atom_A": 0.7, "moment_muB": {"r2SCAN": 1.0}, "counts_as_the_interface": false, "energy_eV": {"r2SCAN": -0.11}}, {"relaxed_in": "r2SCAN", "place": "the fifth atomic layer of Si", "sort": "in place of Si", "height_over_the_boundary_A": -8.7, "neighbours": "4 Si at 2.00 to 2.05 Å", "replaces_atom": 73, "counts_as_the_interface": false, "energy_eV": {"r2SCAN": 0.37}}, {"relaxed_in": "r2SCAN", "place": "the third atomic layer of Si", "sort": "in place of Si", "height_over_the_boundary_A": -4.8, "neighbours": "4 Si at 2.00 to 2.05 Å", "replaces_atom": 93, "counts_as_the_interface": true, "energy_eV": {"r2SCAN": 0.35}, "band_offset_shift_eV": {"r2SCAN": null}}, {"relaxed_in": "r2SCAN", "place": "the first atomic layer of Si", "sort": "in place of Si", "height_over_the_boundary_A": -1.0, "neighbours": "4 Si at 1.99 to 2.05 Å", "replaces_atom": 111, "counts_as_the_interface": true, "energy_eV": {"r2SCAN": 0.3}, "band_offset_shift_eV": {"r2SCAN": null}}, {"relaxed_in": "r2SCAN", "place": "the first atomic layer of Si₀.₇₅Ge₀.₂₅", "sort": "in place of Ge", "height_over_the_boundary_A": 0.5, "neighbours": "3 Si at 1.84 to 1.85 Å", "replaces_atom": 119, "moved_off_that_site_A": 0.5, "moment_muB": {"r2SCAN": 1.0}, "counts_as_the_interface": true, "energy_eV": {"r2SCAN": 0.0, "HSE06": 0.0}, "band_offset_shift_eV": {"r2SCAN": -0.01, "HSE06": 0.0}}, {"relaxed_in": "r2SCAN", "place": "the interface", "sort": "as an interstitial", "height_over_the_boundary_A": 1.0, "neighbours": "3 Si at 1.73 to 1.77 Å", "largest_move_of_another_atom_A": 0.7, "moment_muB": {"r2SCAN": 1.0}, "counts_as_the_interface": true, "energy_eV": {"r2SCAN": -0.17}, "band_offset_shift_eV": {"r2SCAN": -0.01}}, {"relaxed_in": "r2SCAN", "place": "the interface", "sort": "as an interstitial", "height_over_the_boundary_A": 2.2, "neighbours": "3 Si at 1.73 to 1.77 Å", "largest_move_of_another_atom_A": 0.7, "moment_muB": {"r2SCAN": 1.0}, "counts_as_the_interface": true, "energy_eV": {"r2SCAN": -0.26, "HSE06": -0.31}, "band_offset_shift_eV": {"r2SCAN": 0.05, "HSE06": 0.06}}, {"relaxed_in": "r2SCAN", "place": "the second atomic layer of Si₀.₇₅Ge₀.₂₅", "sort": "in place of Si", "height_over_the_boundary_A": 2.5, "neighbours": "3 Si at 1.84 Å", "replaces_atom": 121, "moved_off_that_site_A": 0.6, "moment_muB": {"r2SCAN": 1.0}, "counts_as_the_interface": true, "energy_eV": {"r2SCAN": 0.03}, "band_offset_shift_eV": {"r2SCAN": -0.01}}, {"relaxed_in": "r2SCAN", "place": "the second atomic layer of Si₀.₇₅Ge₀.₂₅", "sort": "in place of Ge", "height_over_the_boundary_A": 3.4, "neighbours": "3 Si at 1.84 to 1.85 Å", "replaces_atom": 125, "moved_off_that_site_A": 0.5, "moment_muB": {"r2SCAN": 1.0}, "counts_as_the_interface": true, "energy_eV": {"r2SCAN": 0.0, "HSE06": 0.0}, "band_offset_shift_eV": {"r2SCAN": -0.01, "HSE06": -0.01}}, {"relaxed_in": "r2SCAN", "place": "the interior of Si₀.₇₅Ge₀.₂₅", "sort": "in place of Ge", "height_over_the_boundary_A": 12.2, "neighbours": "3 Si at 1.84 to 1.85 Å", "replaces_atom": 167, "moved_off_that_site_A": 0.5, "moment_muB": {"r2SCAN": 1.0}, "counts_as_the_interface": false, "energy_eV": {"r2SCAN": -0.04, "HSE06": -0.04}}, {"relaxed_in": "r2SCAN", "place": "the interior of Si₀.₇₅Ge₀.₂₅", "sort": "in place of Si", "height_over_the_boundary_A": 12.7, "neighbours": "3 Si at 1.84 to 1.85 Å", "replaces_atom": 163, "moved_off_that_site_A": 0.5, "moment_muB": {"r2SCAN": 1.0}, "counts_as_the_interface": false, "energy_eV": {"r2SCAN": 0.12}}, {"relaxed_in": "r2SCAN", "place": "the interior of Si₀.₇₅Ge₀.₂₅", "sort": "as an interstitial", "height_over_the_boundary_A": 13.9, "neighbours": "3 Si at 1.73 to 1.77 Å", "largest_move_of_another_atom_A": 0.7, "moment_muB": {"r2SCAN": 1.0}, "counts_as_the_interface": false, "energy_eV": {"r2SCAN": -0.24}}], "change_in_an_electrons_potential_energy": {"about": "In r²SCAN, with the dopant on that lowest site: the median over the other atoms in slices of 4 Å, against the deep atoms of Si.", "height_over_the_boundary_A": [-25, -21, -17, -13, -10, -6, -2, 2, 6, 10, 14, 18, 21, 25], "eV": [0.0, 0.0, 0.0, 0.0, 0.0, -0.01, 0.04, -0.11, 0.0, -0.01, 0.0, 0.0, 0.0, 0.0]}, "why_null": ["For a shift in sites: the doped cell has a partly filled band or bent bands, so that the shift depends on where it's read."], "structures": {"about": "Cartesian positions in Å, both relaxed in r²SCAN. The doped one has the lowest site at the interface, and began from PET-MAD's relaxed structure. Atoms count from 1.", "cell": [[9.4299, 0.0, 0.0], [3.1433, 8.8906, 0.0], [0.0, 0.0, 54.2579]], "boundary_z": 26.69, "clean": ["Si -0.015 0.019 0.723", "Si 6.272 4.464 0.723", "Si 7.082 6.674 0.694", "Si 0.796 2.229 0.694", "Si 7.061 -0.008 0.693", "Si 3.918 4.437 0.693", "Si 3.150 2.212 0.707", "Si 9.436 6.657 0.707", "Si 3.925 7.783 2.631", "Si 7.069 3.338 2.630", "Si 6.284 7.782 2.619", "Si 9.428 3.337 2.619", "Si 6.284 1.113 2.619", "Si 3.141 5.558 2.619", "Si 3.930 1.110 2.634", "Si 10.217 5.555 2.634", "Si 3.139 2.227 4.552", "Si 9.427 6.672 4.551", "Si 7.069 6.668 4.545", "Si 0.782 2.223 4.546", "Si 7.073 0.002 4.546", "Si 3.929 4.448 4.546", "Si 0.000 0.000 4.557", "Si 6.286 4.445 4.557", "Si 3.926 1.113 6.475", "Si 10.213 5.559 6.475", "Si 6.285 7.780 6.472", "Si 9.428 3.336 6.473", "Si 3.928 7.780 6.479", "Si 7.071 3.335 6.480", "Si 6.285 1.113 6.472", "Si 3.141 5.558 6.472", "Si -0.002 0.001 8.402", "Si 6.284 4.447 8.402", "Si 7.071 6.669 8.398", "Si 0.784 2.224 8.399", "Si 7.070 0.001 8.398", "Si 3.926 4.446 8.398", "Si 3.141 2.224 8.400", "Si 9.428 6.669 8.401", "Si 3.927 7.781 10.326", "Si 7.070 3.336 10.326", "Si 6.285 7.781 10.324", "Si 9.428 3.336 10.324", "Si 6.285 1.113 10.324", "Si 3.142 5.558 10.324", "Si 3.928 1.112 10.325", "Si 10.214 5.558 10.325", "Si 3.141 2.223 12.250", "Si 9.428 6.669 12.249", "Si 7.070 6.669 12.249", "Si 0.784 2.224 12.249", "Si 7.070 0.001 12.249", "Si 3.927 4.446 12.249", "Si -0.002 0.001 12.250", "Si 6.284 4.446 12.251", "Si 3.927 1.113 14.175", "Si 10.214 5.558 14.175", "Si 6.285 7.781 14.175", "Si 9.428 3.335 14.175", "Si 3.928 7.780 14.174", "Si 7.071 3.335 14.174", "Si 6.285 1.112 14.175", "Si 3.142 5.558 14.175", "Si -0.001 0.001 16.098", "Si 6.285 4.446 16.099", "Si 7.071 6.669 16.100", "Si 0.784 2.223 16.100", "Si 7.071 0.001 16.101", "Si 3.927 4.447 16.100", "Si 3.142 2.224 16.099", "Si 9.428 6.669 16.100", "Si 3.928 7.780 18.023", "Si 7.071 3.335 18.023", "Si 6.285 7.780 18.025", "Si 9.429 3.335 18.026", "Si 6.285 1.112 18.026", "Si 3.142 5.557 18.027", "Si 3.927 1.113 18.024", "Si 10.214 5.557 18.024", "Si 3.142 2.222 19.949", "Si 9.429 6.668 19.949", "Si 7.071 6.670 19.952", "Si 0.785 2.224 19.952", "Si 7.071 0.000 19.952", "Si 3.929 4.445 19.952", "Si -0.001 0.002 19.945", "Si 6.285 4.447 19.945", "Si 3.930 1.110 21.873", "Si 10.217 5.555 21.873", "Si 6.284 7.779 21.879", "Si 9.427 3.334 21.879", "Si 3.926 7.782 21.868", "Si 7.070 3.336 21.867", "Si 6.287 1.113 21.878", "Si 3.144 5.558 21.877", "Si 0.000 -0.002 23.793", "Si 6.287 4.443 23.793", "Si 7.073 6.667 23.804", "Si 0.787 2.222 23.804", "Si 7.071 0.000 23.804", "Si 3.929 4.446 23.805", "Si 3.141 2.227 23.791", "Si 9.427 6.672 23.791", "Si 3.941 7.763 25.700", "Si 7.084 3.317 25.700", "Si 6.295 7.789 25.729", "Si 9.438 3.343 25.729", "Si 6.274 1.107 25.730", "Si 3.131 5.552 25.730", "Si 3.920 1.123 25.716", "Si 10.207 5.568 25.717", "Si 3.149 2.214 27.658", "Si 9.435 6.659 27.658", "Si 7.085 6.703 27.667", "Si 0.799 2.258 27.667", "Si 7.035 -0.001 27.667", "Si 3.892 4.444 27.667", "Ge -0.014 0.020 27.631", "Ge 6.273 4.465 27.631", "Si 3.937 1.100 29.586", "Si 10.224 5.545 29.586", "Si 6.313 7.774 29.617", "Si 9.456 3.328 29.617", "Ge 3.931 7.776 29.623", "Ge 7.075 3.331 29.623", "Si 6.283 1.084 29.617", "Si 3.139 5.530 29.617", "Si -0.003 0.005 31.581", "Si 6.283 4.451 31.580", "Si 7.046 6.670 31.565", "Si 0.760 2.225 31.566", "Si 7.080 0.026 31.566", "Si 3.936 4.472 31.566", "Ge 3.138 2.232 31.533", "Ge 9.424 6.676 31.532", "Si 3.937 7.769 33.492", "Si 7.080 3.324 33.492", "Si 6.283 7.753 33.515", "Si 9.427 3.308 33.515", "Si 6.313 1.106 33.515", "Si 3.169 5.551 33.515", "Ge 3.934 1.104 33.529", "Ge 10.220 5.550 33.529", "Si 3.139 2.230 35.480", "Si 9.425 6.675 35.481", "Si 7.078 6.693 35.465", "Si 0.792 2.247 35.465", "Si 7.047 0.003 35.465", "Si 3.904 4.448 35.465", "Ge -0.004 0.006 35.440", "Ge 6.283 4.451 35.440", "Si 3.936 1.102 37.393", "Si 10.223 5.547 37.392", "Si 6.312 7.774 37.415", "Si 9.456 3.329 37.414", "Ge 3.933 7.771 37.436", "Ge 7.078 3.326 37.435", "Si 6.283 1.085 37.415", "Si 3.140 5.530 37.415", "Si -0.006 0.008 39.385", "Si 6.281 4.453 39.384", "Si 7.047 6.672 39.365", "Si 0.760 2.227 39.365", "Si 7.077 0.024 39.365", "Si 3.934 4.470 39.365", "Ge 3.139 2.228 39.342", "Ge 9.425 6.673 39.341", "Si 3.935 7.770 41.296", "Si 7.079 3.325 41.295", "Si 6.282 7.753 41.316", "Si 9.426 3.308 41.316", "Si 6.312 1.106 41.315", "Si 3.169 5.552 41.315", "Ge 3.934 1.104 41.338", "Ge 10.220 5.550 41.338", "Si 3.136 2.231 43.287", "Si 9.423 6.676 43.287", "Si 7.076 6.692 43.266", "Si 0.789 2.247 43.266", "Si 7.046 0.004 43.266", "Si 3.903 4.450 43.265", "Ge -0.005 0.005 43.245", "Ge 6.281 4.450 43.244", "Si 3.934 1.103 45.199", "Si 10.221 5.549 45.199", "Si 6.313 7.775 45.215", "Si 9.456 3.330 45.215", "Ge 3.934 7.772 45.240", "Ge 7.077 3.327 45.240", "Si 6.281 1.086 45.216", "Si 3.138 5.531 45.215", "Si -0.008 0.010 47.188", "Si 6.279 4.455 47.188", "Si 7.047 6.672 47.166", "Si 0.760 2.227 47.166", "Si 7.076 0.025 47.165", "Si 3.932 4.470 47.165", "Ge 3.139 2.228 47.151", "Ge 9.426 6.673 47.151", "Si 3.932 7.773 49.100", "Si 7.076 3.328 49.100", "Si 6.279 7.753 49.114", "Si 9.423 3.308 49.114", "Si 6.313 1.108 49.114", "Si 3.170 5.553 49.114", "Ge 3.935 1.102 49.148", "Ge 10.222 5.549 49.149", "Si 3.134 2.234 51.095", "Si 9.420 6.680 51.095", "Si 7.074 6.695 51.063", "Si 0.788 2.250 51.063", "Si 7.045 0.005 51.064", "Si 3.902 4.451 51.064", "Ge -0.003 0.003 51.057", "Ge 6.283 4.449 51.057", "Si 3.921 1.121 53.023", "Si 10.208 5.566 53.023", "Si 6.323 7.781 53.014", "Si 9.467 3.336 53.014", "Ge 3.941 7.761 53.052", "Ge 7.085 3.316 53.051", "Si 6.271 1.078 53.013", "Si 3.128 5.523 53.013"], "doped": ["Si 0.004 0.041 0.669", "Si 6.291 4.486 0.668", "Si 7.100 6.698 0.641", "Si 0.813 2.252 0.641", "Si 7.080 0.015 0.641", "Si 3.936 4.461 0.641", "Si 3.167 2.235 0.653", "Si 9.454 6.681 0.653", "Si 3.940 7.811 2.581", "Si 7.083 3.366 2.581", "Si 6.299 7.809 2.567", "Si 9.442 3.364 2.567", "Si 6.299 1.141 2.567", "Si 3.155 5.586 2.567", "Si 3.944 1.138 2.583", "Si 10.230 5.583 2.583", "Si 3.151 2.259 4.502", "Si 9.438 6.704 4.502", "Si 7.080 6.702 4.499", "Si 0.793 2.256 4.498", "Si 7.083 0.036 4.498", "Si 3.939 4.481 4.499", "Si 0.011 0.032 4.507", "Si 6.297 4.478 4.507", "Si 3.934 1.152 6.430", "Si 10.221 5.597 6.430", "Si 6.293 7.818 6.426", "Si 9.436 3.373 6.425", "Si 3.935 7.818 6.435", "Si 7.078 3.373 6.434", "Si 6.292 1.150 6.425", "Si 3.149 5.595 6.426", "Si 0.002 0.044 8.358", "Si 6.289 4.490 8.357", "Si 7.075 6.713 8.356", "Si 0.788 2.267 8.355", "Si 7.074 0.044 8.355", "Si 3.931 4.490 8.356", "Si 3.146 2.266 8.356", "Si 9.433 6.711 8.356", "Si 3.928 7.828 10.287", "Si 7.071 3.384 10.285", "Si 6.286 7.828 10.283", "Si 9.429 3.382 10.281", "Si 6.286 1.160 10.281", "Si 3.142 5.605 10.283", "Si 3.928 1.161 10.285", "Si 10.214 5.606 10.285", "Si 3.139 2.276 12.210", "Si 9.426 6.721 12.210", "Si 7.068 6.722 12.213", "Si 0.781 2.276 12.210", "Si 7.068 0.054 12.210", "Si 3.924 4.500 12.213", "Si -0.004 0.053 12.213", "Si 6.282 4.499 12.209", "Si 3.921 1.171 14.139", "Si 10.207 5.616 14.139", "Si 6.280 7.838 14.140", "Si 9.422 3.392 14.134", "Si 3.922 7.837 14.143", "Si 7.064 3.393 14.137", "Si 6.279 1.170 14.134", "Si 3.135 5.614 14.140", "Si -0.010 0.061 16.069", "Si 6.275 4.509 16.061", "Si 7.061 6.732 16.071", "Si 0.774 2.285 16.063", "Si 7.062 0.064 16.063", "Si 3.917 4.509 16.071", "Si 3.132 2.286 16.065", "Si 9.419 6.731 16.065", "Si 3.915 7.847 18.002", "Si 7.055 3.406 17.989", "Si 6.272 7.847 18.000", "Si 9.414 3.401 17.985", "Si 6.274 1.181 17.985", "Si 3.129 5.624 18.000", "Si 3.916 1.179 17.993", "Si 10.201 5.623 17.993", "Si 3.127 2.295 19.916", "Si 9.412 6.739 19.916", "Si 7.056 6.746 19.934", "Si 0.769 2.293 19.909", "Si 7.056 0.070 19.909", "Si 3.905 4.519 19.934", "Si -0.016 0.070 19.930", "Si 6.266 4.521 19.915", "Si 3.913 1.208 21.853", "Si 10.174 5.635 21.853", "Si 6.269 7.867 21.866", "Si 9.415 3.407 21.830", "Si 3.916 7.845 21.860", "Si 7.055 3.406 21.832", "Si 6.267 1.181 21.830", "Si 3.111 5.634 21.866", "Si -0.013 0.066 23.785", "Si 6.263 4.525 23.749", "Si 6.990 6.762 23.822", "Si 0.784 2.283 23.739", "Si 7.061 0.053 23.740", "Si 3.913 4.586 23.822", "Si 3.147 2.330 23.790", "Si 9.372 6.731 23.790", "Si 3.756 8.070 25.894", "Si 7.082 3.367 25.621", "Si 6.182 7.892 25.777", "Si 9.429 3.338 25.677", "Si 6.327 1.145 25.677", "Si 3.116 5.724 25.777", "Si 3.962 1.153 25.675", "Si 10.210 5.571 25.675", "Si 3.061 2.139 27.584", "Si 9.580 6.749 27.584", "Si 7.164 6.757 27.608", "Si 0.628 1.921 27.476", "Si 7.454 0.079 27.476", "Si 3.859 4.419 27.608", "N -0.173 0.292 27.134", "Ge 6.289 4.488 27.567", "Si 4.056 1.057 29.448", "Si 10.268 5.450 29.448", "Si 6.380 7.760 29.563", "Si 9.478 3.184 29.451", "Ge 4.007 7.715 29.606", "Ge 7.109 3.329 29.550", "Si 6.456 1.047 29.451", "Si 3.174 5.493 29.563", "Si 0.053 -0.028 31.514", "Si 6.331 4.429 31.512", "Si 7.105 6.641 31.503", "Si 0.832 2.181 31.446", "Si 7.140 -0.026 31.446", "Si 3.988 4.437 31.503", "Ge 3.231 2.181 31.418", "Ge 9.484 6.602 31.418", "Si 3.994 7.734 33.424", "Si 7.144 3.279 33.401", "Si 6.340 7.725 33.445", "Si 9.496 3.270 33.407", "Si 6.369 1.058 33.407", "Si 3.220 5.519 33.445", "Ge 3.991 1.076 33.444", "Ge 10.273 5.517 33.444", "Si 3.192 2.202 35.397", "Si 9.476 6.646 35.397", "Si 7.130 6.660 35.391", "Si 0.844 2.220 35.375", "Si 7.099 -0.025 35.375", "Si 3.960 4.419 35.391", "Ge 0.048 -0.021 35.367", "Ge 6.342 4.414 35.353", "Si 3.984 1.077 37.313", "Si 10.273 5.524 37.313", "Si 6.361 7.748 37.339", "Si 9.507 3.305 37.328", "Ge 3.983 7.749 37.366", "Ge 7.128 3.301 37.358", "Si 6.332 1.060 37.328", "Si 3.191 5.507 37.339", "Si 0.039 -0.010 39.312", "Si 6.328 4.433 39.308", "Si 7.093 6.653 39.293", "Si 0.806 2.209 39.287", "Si 7.122 0.007 39.287", "Si 3.980 4.451 39.293", "Ge 3.185 2.209 39.264", "Ge 9.472 6.655 39.264", "Si 3.977 7.758 41.227", "Si 7.121 3.312 41.224", "Si 6.325 7.739 41.243", "Si 9.468 3.295 41.239", "Si 6.354 1.093 41.239", "Si 3.212 5.538 41.243", "Ge 3.976 1.091 41.266", "Ge 10.263 5.537 41.266", "Si 3.176 2.223 43.216", "Si 9.463 6.668 43.216", "Si 7.115 6.686 43.198", "Si 0.828 2.241 43.195", "Si 7.085 -0.003 43.195", "Si 3.942 4.442 43.198", "Ge 0.034 -0.002 43.176", "Ge 6.321 4.443 43.174", "Si 3.969 1.101 45.133", "Si 10.256 5.547 45.133", "Si 6.347 7.772 45.148", "Si 9.491 3.327 45.146", "Ge 3.969 7.770 45.175", "Ge 7.112 3.324 45.174", "Si 6.316 1.082 45.146", "Si 3.173 5.528 45.148", "Si 0.024 0.012 47.123", "Si 6.311 4.457 47.122", "Si 7.077 6.676 47.103", "Si 0.791 2.231 47.102", "Si 7.107 0.029 47.102", "Si 3.964 4.474 47.103", "Ge 3.170 2.231 47.086", "Ge 9.457 6.676 47.086", "Si 3.960 7.782 49.041", "Si 7.103 3.337 49.040", "Si 6.307 7.760 49.052", "Si 9.451 3.315 49.052", "Si 6.341 1.116 49.052", "Si 3.198 5.562 49.052", "Ge 3.962 1.111 49.088", "Ge 10.249 5.556 49.088", "Si 3.159 2.247 51.035", "Si 9.446 6.692 51.035", "Si 7.100 6.709 51.006", "Si 0.813 2.263 51.006", "Si 7.069 0.019 51.006", "Si 3.926 4.464 51.006", "Ge 0.021 0.017 50.998", "Ge 6.308 4.462 50.997", "Si 3.942 1.140 52.968", "Si 10.229 5.585 52.968", "Si 6.344 7.799 52.957", "Si 9.487 3.354 52.956", "Ge 3.962 7.779 52.996", "Ge 7.106 3.334 52.996", "Si 6.293 1.095 52.956", "Si 3.149 5.540 52.957"]}, "notes_on_the_results": {"warnings": ["At the interface r²SCAN puts N 0.26 eV lower as an interstitial, so the main values aren't those of its lowest site.", "Inside Si, r²SCAN puts N 0.28 eV lower as an interstitial, so the main value from there isn't counted from its lowest site.", "Inside Si₀.₇₅Ge₀.₂₅, r²SCAN puts N 0.20 eV lower as an interstitial, so the main value from there isn't counted from its lowest site."]}, "run_times": ["r²SCAN relaxation in our DFT code, 52 runs (224 to 225 atoms): 134 to 845 s each on 16 vCPUs (AMD EPYC, Intel Xeon).", "search of the dopant's sites with the learned potential PET-MAD (224 atoms): 588 s on 16 vCPUs (Intel Xeon).", "r²SCAN single point in our DFT code, 26 runs (2 to 225 atoms): 4 to 389 s each on 16 vCPUs (AMD EPYC).", "r²SCAN relaxation in our DFT code, 11 runs (224 to 225 atoms): 287 to 396 s each on 32 vCPUs (AMD EPYC).", "r²SCAN single point in our DFT code, 11 runs (224 to 225 atoms): 516 to 1,244 s each on 60 vCPUs (AMD EPYC, Intel Xeon).", "r²SCAN single point in our DFT code, 9 runs (224 atoms): 241 to 387 s each on 32 vCPUs (AMD EPYC).", "run in our DFT code that needed a larger machine, 4 runs (224 atoms): 369 to 408 s each on 16 vCPUs (AMD EPYC).", "HSE06 single point in our DFT code, 12 runs (224 to 225 atoms): 109 to 531 s each on 32 vCPUs (AMD EPYC, Intel Xeon).", "HSE06 single point in our DFT code, 2 runs (2 to 8 atoms): 7 to 12 s each on 16 vCPUs (AMD EPYC).", "r²SCAN band edges of a bulk crystal in our DFT code, 4 runs (2 to 8 atoms): 4 to 16 s each on 16 vCPUs (AMD EPYC).", "HSE06 single point in our DFT code (224 atoms): 514 s on 60 vCPUs (Intel Xeon).", "HSE06 band edges of a bulk crystal in our DFT code, 2 runs (2 to 8 atoms): 6 to 18 s each on 16 vCPUs (AMD EPYC)."]}